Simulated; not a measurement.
{"formula": "K6HBr3Cl2", "space_group": "C2/m", "property": "Bader charges", "method": {"name": "r²SCAN+rVV10, with Bader's analysis of the density", "program": "our DFT code", "known_error": "In our tests on over 100 crystals, our DFT code's and VASP's mean charges of an element differed by 0.01 e in the median, and by about 0.3 e at most, in perchlorates, where our DFT code's match a calculation with all the electrons."}, "notes": ["A Bader charge is not an oxidation state: in a salt it's usually smaller, and in an alloy it also counts how the atoms share the space.", "Our own script averages the atoms' charges, and gives any maximum of the density on a bond between two like atoms of a non-metal or metalloid to those atoms.", "The remaining notes are on the crystal's structure and ground state.", "The gap in r²SCAN+rVV10 is typically 20 to 30% too narrow, by our tests."], "structure": {"cell": {"a": 7.735, "b": 13.389, "c": 7.749, "beta": 109.47}, "sites": [["K", "4i", 0.2441, 0, 0.7672], ["K", "8j", 0.2375, 0.1608, 0.2305], ["H", "2a", 0, 0, 0], ["Br", "2d", 0, 0.5, 0.5], ["Br", "4h", 0, 0.1703, 0.5], ["Cl", "4g", 0, 0.3339, 0]], "relaxed_in": "r²SCAN+rVV10", "starting_structure": "a calculated one from the Alexandria database"}, "values": {"mean_charges_e": {"K": 0.83, "H": -0.79, "Br": -0.83, "Cl": -0.85}, "mean_basin_volumes_Å3": {"K": 22.3, "H": 26.6, "Br": 46.2, "Cl": 39.5}}, "ground_state": {"method": "r²SCAN+rVV10", "program": "our DFT code", "energy_above_hull_meV_per_atom": 15, "magnetic_order": "none"}, "run_times": {"this_property": ["Our DFT code, r²SCAN+rVV10 single point with Bader charges (12 atoms, 96 k-points): 10 s on 16 vCPUs (Intel Xeon)."]}}